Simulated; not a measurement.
{"formula": "CaMg9Ag2", "space_group": "I4_1/amd", "property": "electric field gradients and quadrupole couplings", "method": {"name": "r²SCAN", "program": "dft", "known_error": "In our tests on 74 crystals, 83 quadrupole couplings of various elements lay typically 10% from the measured ones, and within 25% four times in five, though small ones can be far off."}, "notes": ["The gradients are for atoms at rest. Vzz is the tensor's principal value of largest size. A coupling is the size of eQVzz/h, for the isotope's tabulated quadrupole moment Q (Stone, IAEA, INDC(NDS)-0833, 2021). A site's number counts its element's sites in the structure's order."], "caution": "Some of these results are doubtful; see the notes after them.", "values": {"sites": {"Ca": {"Vzz_1e21_V_per_m2": -0.39, "asymmetry": 0.0, "isotope": "43Ca", "quadrupole_coupling_size_MHz": 0.382, "highest_NQR_line_MHz": 0.082}, "Mg1": {"Vzz_1e21_V_per_m2": 0.5, "asymmetry": 0.0, "Vzz_axis": "along c", "isotope": "25Mg", "quadrupole_coupling_size_MHz": 2.42, "highest_NQR_line_MHz": 0.726}, "Mg2": {"Vzz_1e21_V_per_m2": -0.68, "asymmetry": 0.4, "Vzz_axis": "at 16° to its shortest bond (to Ag)", "isotope": "25Mg", "quadrupole_coupling_size_MHz": 3.28, "highest_NQR_line_MHz": 0.955}, "Ag": {"Vzz_1e21_V_per_m2": 2.79, "asymmetry": 0.33}}}, "structure": {"origin_choice": 2, "cell": {"a": 11.993, "c": 7.644}, "sites": [["Ca", "4a", 0, 0.75, 0.125], ["Mg", "4b", 0, 0.25, 0.375], ["Mg", "32i", 0.1228, 0.0502, 0.1872], ["Ag", "8d", 0, 0, 0.5]], "relaxed_in": "r²SCAN", "starting_structure": "a calculated one from the Alexandria database"}, "ground_state": {"method": "r²SCAN", "program": "dft", "energy_above_hull_meV_per_atom": 24, "magnetic_order": "none"}, "notes_on_the_results": {"notes": ["At Mg1, a coarser mesh of k-points changes the gradient by 8%.", "At Ca and Ag, a coarser mesh of k-points may change the gradient by up to a quarter, or by 0.04 × 10²¹ V/m² where it is small."]}, "run_times": {"this_property": ["r²SCAN single point with electric field gradients, 2 runs (24 atoms): 14 s (180 k-points) and 18 s (360 k-points) on 16 vCPUs (AMD EPYC)."]}}